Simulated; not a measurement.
{"material": "amorphous SiO₂/largely crystalline HfO₂ with an oxide layer of 75% Ac and 25% Lu", "family": "dipole layers between amorphous silica and largely crystalline hafnia", "design": {"dopant": "Ac", "codopant": "Lu", "share": 25}, "added_cations_1e14_per_cm2": {"Ac": 5.44, "Lu": 1.81}, "method": "Learned potentials made this structure. NEP89 quenched the two films, and PET-MAD relaxed them, and then, with every mass set to 25 u, melted the middle of the stack at 5000 K, held it at 3200 K for 4.5 ps, cooled it to 1400 K in 9 ps and then to 100 K, and relaxed it. r²SCAN at 500 eV (PAW, Γ point, dipole correction) then relaxed it for up to 12 steps, towards 0.12 eV/Å. Atoms tagged 0 stayed where the potentials put them, and those tagged 2 moved as one body. The undoped stacks' and crystalline oxides' values were calculated beforehand in the DFT code, with the same PAW files. A threshold shift is the vacuum step of a blank, which is the same stack with a layer of HfO₂, less this stack's.", "check_against_measurements": "This method missed its check: for six elements, differences between mean shifts were 0.32 V off, where 0.25 was allowed and predicting no change gives 0.44. That supports a large change's direction, and not its size. The other quantities are unchecked. No measured shift was compared for Ac. No measured shift was compared for Lu.", "limits": "There is no silicon channel, gate metal or fixed charge, and the layer was put at the interface by hand. The potentials have no explicit long-range electrostatics. PET-MAD's energies favour large dipoles more than r²SCAN's do, so it probably exaggerates differences between layers. The slab's free faces can set its gap. The melt's height is fixed by an assumed volume for each oxide, which the added thickness mostly repeats.", "note": "This is one small glass. Its step scatters from glass to glass by 0.6 to 1.2 V, depending on the layer, so only the mean of many is a prediction. A state's shares are as the DFT code divides it among the atoms, and another division would give other shares.", "zero_of_the_shifts": "The blank only adds HfO₂ to HfO₂, which should shift nothing, yet its vacuum step lies 0.26 ± 0.05 V from that of the stack with no layer, for an unknown cause. So the zero of these shifts is unsure by about that much, and those from the blank were mostly more negative than the measured ones.", "threshold_shift_of_all_cells_V": {"mean": -0.499, "standard_error": 0.071, "cells": 128, "mean_from_the_stack_with_no_layer": -0.234}, "r2SCAN": {"vacuum_step_hafnia_less_silica_eV": -0.592, "slab_gap_eV": 3.683, "highest_filled_state_shares": {"O": 0.95, "Si": 0.0, "Hf": 0.03, "Ac": 0.02, "Lu": 0.01}, "lowest_empty_state_shares": {"O": 0.54, "Si": 0.0, "Hf": 0.45, "Ac": 0.01, "Lu": 0.0}, "threshold_shift_V": -1.083, "largest_force_left_eV_per_angstrom": 0.116, "dopants": {"Ac": {"effective_coordination_number": 5.69, "oxygen_bond_angstrom": 2.52, "share_of_its_oxygens_on_Si": 0.33, "share_of_its_oxygens_on_Hf": 0.67}, "Lu": {"effective_coordination_number": 5.19, "oxygen_bond_angstrom": 2.246, "share_of_its_oxygens_on_Si": 0.5, "share_of_its_oxygens_on_Hf": 0.5}}, "Si_O_Si_bridges": 42, "oxygens_on_one_Si": 12, "O_O_bonds": 0}, "structure_from_the_learned_potentials": {"cell_angstrom": [10.5, 10.5, 30.0], "elements": "O O O Si O O O Si Si Si O O O O Si O O O O O O O O O O Si Si O O O Si Si O Si O O Si O O O Si Si Si O Si O O Si O O O O O O O O Si O Si O O Si Si O Si O Si Si O Si O O O Hf O O Hf O O Hf O O O Hf O O Hf Hf Hf O O Hf Hf O O O Hf Hf O O O O O O O Hf O Hf Hf Hf O O O O O O O Hf O O Hf O O Hf O Hf O O O Hf Hf O Hf O O O O O O O O Hf Hf O O Ac O O Lu O O Ac Ac O Lu O Ac Ac O O O Ac O O", "tags": "10011101101011011000001010011010111000100000101001110010001011000011011122122111111212222111221121222212211112121222111122112111111121211222212111111111111111111111", "positions_angstrom": [[8.721, 9.947, 11.976], [8.244, 7.063, 5.28], [1.873, 1.411, 7.1], [6.213, 4.82, 15.354], [7.654, 2.448, 12.314], [3.302, 9.387, 12.185], [1.326, 9.439, 7.369], [7.827, 6.171, 11.157], [10.164, 2.8, 9.705], [7.905, 9.722, 8.576], [10.262, 1.115, 13.471], [9.821, 8.393, 6.559], [9.302, 6.028, 11.814], [3.525, 3.99, 10.612], [4.308, 3.884, 6.489], [0.753, 10.034, 11.645], [5.905, 3.144, 10.159], [9.495, 9.501, 8.906], [7.973, 9.884, 5.365], [5.726, 4.216, 5.766], [7.394, 2.097, 5.633], [3.8, 10.243, 7.594], [8.042, 0.566, 15.009], [7.485, 3.846, 7.682], [7.701, 6.068, 9.521], [7.238, 3.66, 6.069], [0.405, 1.994, 6.849], [1.086, 3.546, 9.915], [7.362, 7.692, 11.542], [1.698, 5.361, 7.836], [4.59, 9.739, 13.178], [2.68, 9.256, 8.216], [2.133, 6.112, 10.284], [2.354, 10.386, 11.256], [9.913, 1.66, 10.818], [7.784, 0.582, 7.695], [1.443, 4.853, 6.305], [3.001, 4.612, 5.794], [5.368, 3.19, 12.767], [8.394, 4.509, 5.291], [8.338, 4.94, 8.54], [3.43, 1.327, 7.489], [1.965, 6.646, 8.775], [0.536, 7.417, 8.832], [7.29, 9.303, 11.485], [4.382, 4.26, 8.093], [9.095, 4.005, 9.649], [0.031, 8.687, 7.961], [7.431, 8.528, 7.537], [2.44, 9.681, 9.772], [2.616, 1.396, 11.539], [4.382, 0.67, 13.875], [0.649, 3.451, 6.212], [0.347, 5.81, 5.502], [7.068, 9.775, 9.94], [4.195, 2.248, 6.402], [9.213, 5.822, 5.817], [9.158, 5.789, 7.444], [6.538, 3.414, 11.68], [9.852, 1.128, 5.969], [1.252, 9.817, 15.592], [2.002, 4.517, 10.788], [8.248, 0.815, 6.141], [3.086, 7.684, 8.156], [8.273, 8.459, 6.122], [10.147, 2.132, 8.244], [5.338, 7.64, 15.452], [4.46, 3.308, 9.442], [3.798, 1.894, 8.961], [9.951, 0.556, 12.006], [0.428, 7.013, 14.052], [6.014, 9.751, 12.375], [9.017, 1.0, 22.444], [5.094, 9.836, 23.145], [8.556, 4.563, 18.874], [3.82, 2.694, 24.342], [5.293, 6.157, 22.832], [7.56, 4.153, 14.724], [9.229, 7.815, 21.951], [7.227, 0.648, 20.542], [0.897, 2.328, 21.008], [6.545, 7.155, 18.826], [9.254, 9.854, 17.019], [2.713, 7.719, 24.088], [7.779, 1.958, 17.306], [0.925, 4.37, 22.649], [5.187, 2.623, 22.802], [7.647, 0.957, 23.98], [0.255, 6.366, 22.632], [2.347, 2.065, 15.243], [8.44, 2.237, 19.975], [8.214, 6.177, 17.767], [2.473, 4.372, 23.951], [3.274, 9.674, 24.537], [8.8, 9.801, 20.414], [7.011, 6.642, 21.707], [10.354, 2.568, 22.909], [2.039, 1.063, 19.8], [5.892, 8.105, 23.634], [6.742, 5.944, 24.329], [3.679, 4.277, 22.306], [6.207, 4.342, 22.425], [5.199, 3.557, 15.421], [8.607, 9.478, 23.942], [1.018, 8.314, 23.179], [10.158, 9.438, 18.839], [0.172, 0.921, 18.678], [7.152, 10.4, 16.774], [7.375, 3.938, 20.503], [7.868, 7.578, 23.503], [6.635, 0.035, 18.786], [9.016, 2.626, 24.461], [3.419, 2.446, 19.957], [1.342, 2.702, 24.514], [1.443, 6.128, 24.393], [0.997, 0.711, 22.973], [0.817, 9.652, 20.669], [7.538, 8.026, 20.348], [5.36, 0.705, 16.36], [3.591, 6.75, 19.548], [10.104, 9.807, 22.38], [3.746, 7.747, 22.43], [9.061, 7.644, 18.911], [1.917, 3.334, 16.811], [6.03, 0.014, 24.72], [4.855, 6.002, 18.258], [6.339, 9.307, 21.283], [6.562, 8.48, 16.096], [4.208, 7.212, 16.573], [2.404, 8.244, 20.214], [9.453, 2.563, 18.224], [1.33, 8.343, 18.447], [7.779, 4.27, 23.827], [3.286, 9.971, 19.914], [6.31, 0.895, 22.415], [1.205, 6.633, 20.923], [8.761, 3.909, 22.107], [6.54, 2.709, 24.31], [9.172, 6.003, 23.839], [3.696, 0.897, 22.466], [3.898, 5.985, 24.351], [10.102, 0.563, 15.456], [2.572, 1.093, 24.113], [0.689, 3.749, 18.327], [4.517, 8.602, 14.36], [0.578, 7.515, 11.938], [6.892, 5.015, 11.752], [10.359, 2.377, 16.236], [6.643, 2.111, 14.296], [6.502, 5.359, 16.886], [2.733, 1.461, 17.71], [1.392, 7.233, 16.191], [5.115, 2.403, 18.205], [6.055, 2.413, 20.656], [3.207, 0.338, 15.921], [1.523, 4.789, 15.499], [3.169, 2.94, 13.282], [9.912, 4.736, 14.269], [5.778, 4.649, 19.436], [3.471, 4.417, 17.76], [9.532, 6.114, 16.332], [2.165, 4.408, 20.254], [1.523, 4.685, 12.301], [5.755, 6.247, 14.653]]}, "structure_after_r2SCAN": {"cell_angstrom": [10.5, 10.5, 30.0], "elements": "O O O Si O O O Si Si Si O O O O Si O O O O O O O O O O Si Si O O O Si Si O Si O O Si O O O Si Si Si O Si O O Si O O O O O O O O Si O Si O O Si Si O Si O Si Si O Si O O O Hf O O Hf O O Hf O O O Hf O O Hf Hf Hf O O Hf Hf O O O Hf Hf O O O O O O O Hf O Hf Hf Hf O O O O O O O Hf O O Hf O O Hf O Hf O O O Hf Hf O Hf O O O O O O O O Hf Hf O O Ac O O Lu O O Ac Ac O Lu O Ac Ac O O O Ac O O", "tags": "10011101101011011000001010011010111000100000101001110010001011000011011122122111111212222111221121222212211112121222111122112111111121211222212111111111111111111111", "positions_angstrom": [[8.615, 9.925, 11.928], [8.244, 7.063, 5.28], [1.873, 1.411, 7.1], [5.954, 4.715, 15.319], [7.616, 2.468, 12.337], [3.175, 9.364, 12.166], [1.326, 9.439, 7.369], [7.738, 6.144, 11.136], [10.161, 2.795, 9.707], [7.905, 9.722, 8.576], [10.111, 1.036, 13.464], [9.821, 8.393, 6.559], [9.216, 5.999, 11.768], [3.526, 3.99, 10.602], [4.308, 3.884, 6.489], [0.653, 9.995, 11.607], [5.917, 3.131, 10.124], [9.495, 9.501, 8.906], [7.973, 9.884, 5.365], [5.726, 4.216, 5.766], [7.394, 2.097, 5.633], [3.8, 10.243, 7.594], [7.831, 0.422, 14.963], [7.485, 3.846, 7.682], [7.63, 6.037, 9.496], [7.238, 3.66, 6.069], [0.405, 1.994, 6.849], [1.088, 3.538, 9.883], [7.256, 7.661, 11.504], [1.698, 5.361, 7.836], [4.474, 9.7, 13.143], [2.68, 9.256, 8.216], [2.147, 6.102, 10.269], [2.247, 10.396, 11.244], [9.869, 1.667, 10.82], [7.784, 0.582, 7.695], [1.443, 4.853, 6.305], [3.001, 4.612, 5.794], [5.254, 3.076, 12.683], [8.394, 4.509, 5.291], [8.338, 4.94, 8.54], [3.43, 1.327, 7.489], [1.965, 6.646, 8.775], [0.536, 7.417, 8.832], [7.191, 9.27, 11.453], [4.382, 4.26, 8.093], [9.109, 4.016, 9.637], [0.031, 8.687, 7.961], [7.431, 8.528, 7.537], [2.392, 9.697, 9.754], [2.484, 1.406, 11.532], [4.304, 0.63, 13.837], [0.649, 3.451, 6.212], [0.347, 5.81, 5.502], [7.013, 9.752, 9.902], [4.195, 2.248, 6.402], [9.213, 5.822, 5.817], [9.158, 5.789, 7.444], [6.472, 3.387, 11.686], [9.852, 1.128, 5.969], [1.043, 9.64, 15.543], [2.003, 4.502, 10.768], [8.248, 0.815, 6.141], [3.086, 7.684, 8.156], [8.273, 8.459, 6.122], [10.147, 2.132, 8.244], [5.113, 7.543, 15.42], [4.461, 3.304, 9.448], [3.798, 1.894, 8.961], [9.858, 0.516, 11.979], [0.246, 6.842, 14.072], [5.898, 9.696, 12.329], [8.693, 0.827, 22.425], [4.769, 9.664, 23.125], [8.258, 4.418, 18.868], [3.496, 2.521, 24.323], [4.968, 5.984, 22.813], [7.306, 4.043, 14.729], [8.899, 7.649, 21.935], [6.906, 0.493, 20.511], [0.591, 2.152, 20.998], [6.227, 7.004, 18.804], [9.01, 9.708, 16.998], [2.389, 7.547, 24.069], [7.55, 1.818, 17.255], [0.601, 4.197, 22.63], [4.862, 2.451, 22.783], [7.323, 0.784, 23.961], [-0.069, 6.193, 22.613], [2.161, 1.876, 15.204], [8.128, 2.073, 19.948], [7.934, 6.018, 17.739], [2.149, 4.2, 23.932], [2.95, 9.502, 24.518], [8.47, 9.639, 20.387], [6.684, 6.474, 21.681], [10.03, 2.395, 22.89], [1.759, 0.885, 19.797], [5.568, 7.933, 23.614], [6.417, 5.772, 24.31], [3.355, 4.104, 22.287], [5.883, 4.17, 22.406], [4.905, 3.477, 15.318], [8.283, 9.305, 23.923], [0.694, 8.142, 23.16], [9.851, 9.274, 18.838], [-0.118, 0.754, 18.704], [6.926, 10.278, 16.738], [7.065, 3.78, 20.473], [7.544, 7.406, 23.484], [6.343, -0.089, 18.744], [8.692, 2.454, 24.442], [3.124, 2.262, 19.951], [1.018, 2.53, 24.495], [1.119, 5.956, 24.374], [0.673, 0.538, 22.954], [0.48, 9.452, 20.674], [7.212, 7.862, 20.319], [5.162, 0.601, 16.294], [3.264, 6.583, 19.507], [9.78, 9.634, 22.361], [3.422, 7.574, 22.411], [8.744, 7.49, 18.887], [1.613, 3.106, 16.764], [5.706, -0.159, 24.7], [4.554, 5.852, 18.226], [6.018, 9.136, 21.268], [6.351, 8.344, 16.078], [3.972, 7.115, 16.53], [2.079, 8.06, 20.206], [9.194, 2.399, 18.232], [1.023, 8.197, 18.442], [7.455, 4.098, 23.808], [2.968, 9.782, 19.991], [5.986, 0.723, 22.396], [0.872, 6.462, 20.911], [8.438, 3.741, 22.092], [6.216, 2.537, 24.291], [8.847, 5.83, 23.82], [3.372, 0.725, 22.447], [3.574, 5.812, 24.332], [9.889, 0.37, 15.417], [2.248, 0.92, 24.093], [0.403, 3.593, 18.294], [4.356, 8.543, 14.313], [0.587, 7.434, 11.998], [6.786, 5.003, 11.749], [10.163, 2.136, 16.263], [6.411, 1.982, 14.276], [6.204, 5.211, 16.866], [2.467, 1.239, 17.686], [1.146, 7.007, 16.226], [4.825, 2.263, 18.178], [5.752, 2.255, 20.642], [2.993, 0.153, 15.878], [1.29, 4.529, 15.413], [3.044, 2.982, 13.383], [9.644, 4.617, 14.162], [5.482, 4.501, 19.405], [3.173, 4.275, 17.716], [9.271, 5.903, 16.342], [1.868, 4.256, 20.214], [1.478, 4.696, 12.256], [5.515, 6.149, 14.613]]}, "run_times": ["melt and quench of 2 cells with the learned potential PET-MAD, 64 runs (164 atoms): 3,224 to 7,169 s each on 4 vCPUs (AMD EPYC, Intel Xeon).", "r²SCAN relaxation, 128 runs (164 atoms): 343 to 2,541 s each on 16 vCPUs (AMD EPYC, Intel Xeon).", "HSE06 single point, 4 runs (164 atoms): 760 to 2,092 s each on 16 vCPUs (AMD EPYC, Intel Xeon)."]}